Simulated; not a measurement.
{"material": "amorphous Mg₃₀Sn₂₈In₂₃Si₁₉ oxide", "family": "amorphous oxide semiconductors", "design": {"base": "Sn", "second": "Si", "second_percent": 19, "third": "Mg", "third_percent": 30, "fourth": "In", "fourth_percent": 23}, "nominal_atomic_percent": {"In": 8.9, "Mg": 11.61, "O": 61.32, "Si": 7.35, "Sn": 10.83}, "method": "One cell of this glass, which learned potentials quenched from the melt and DFT then relaxed. One cell's values scatter about the glass's. Springs kept the hot anions from pairing. So fast a quench leaves more disorder than a real glass has, and the composition may really crystallise or unmix. VASP then calculated the cells in r²SCAN+rVV10 at one k-point, without spin. A cell counts as relaxed if no force is over 0.15 eV/Å. A learned potential proposes how the ions follow a strain or a field, and directions in which it slides are pinned. That can leave one cell's modulus a fifth too high. The moduli are Voigt's averages, an upper bound. Neighbours are counted within 1.32 times the cation's usual distance to its three nearest anions, and their means are over the cations. The mean bond length averages each kind of bond's median. The formation energy is from the elements' crystals and molecules, whose runs had their own cutoff and k-meshes, with no correction. The electrons' responses are plain r²SCAN's. The spectrum is of independent electrons on a finer mesh, with the empty bands raised by HSE06's shift. Tauc's line is fitted where α is 30,000 to 200,000 per cm, and no gap is given where it ends well below the cells' lowest transitions. The index is at 633 nm, from ε∞ in a finite field, with that spectrum's dispersion.", "check_against_measurements": {"summary": "Against measurements on dense films and bulk glasses of oxides and oxynitrides, this method's mean error, and its root-mean-square error in a change, were: density 1% low and 5% (45 cases); Young's modulus 18% low and 21% (29 cases); index 1% high and 3% (34 cases); dielectric constant κ 3% low and 37% (76 cases); Tauc gap 13% low and 23% (31 cases, and 1 with no value). Over amorphous materials of all sorts, they were 1% high and 2% for 50 bond lengths, and 1% high and 13% for 53 coordination numbers. No formation energy or thermal conductivity was compared.", "properties": {"density": {"bar": "met", "least_change_taken_as_resolved": "12%"}, "Young's modulus": {"bar": "missed, with an error in a change of 21% (23% among films), against a bar of 11% and 64% for predicting no change", "least_change_taken_as_resolved": "26%"}, "refractive index": {"bar": "missed, with an error in a change of 4.1% among films, against a bar of 3.5% and 19% for predicting no change", "least_change_taken_as_resolved": "7%"}, "dielectric constant κ": {"bar": "missed, with an error in a change of 37% (45% among films), against a bar of 15% and 90% for predicting no change", "least_change_taken_as_resolved": "57%"}, "mean bond length": {"bar": "missed, with an error in a change of 2.7% among films, against a bar of 2% and 22% for predicting no change", "least_change_taken_as_resolved": "4%"}, "mean coordination number": {"bar": "missed, with an error in a change of 13% (15% among films), against a bar of 10% and 69% for predicting no change", "least_change_taken_as_resolved": "17%"}}}, "atoms_in_the_cell": {"In": 8, "Mg": 11, "O": 59, "Si": 8, "Sn": 10}, "density_g_per_cm3": 5.104, "youngs_modulus_gpa": 143.282, "mean_coordination": 5.27, "mean_bond_length_angstrom": 2.007, "formation_energy_ev_per_atom": -2.356, "bulk_modulus_gpa": 120.628, "shear_modulus_gpa": 55.022, "failures": [], "structure_from_the_learned_potential": {"cubic_cell_side_angstrom": 10.501, "positions_angstrom": {"In": [[0.886, 9.153, 7.144], [5.698, 3.797, 6.217], [10.043, 8.622, 10.349], [4.342, 5.545, 1.539], [0.726, 6.281, 5.116], [3.504, 9.234, 4.377], [6.907, 2.947, 1.037], [5.241, 8.364, 7.718]], "Mg": [[1.527, 0.611, 9.7], [5.923, 1.015, 9.133], [8.352, 7.205, 7.55], [6.077, 5.403, 8.853], [0.196, 1.994, 7.0], [9.197, 2.722, 4.447], [6.538, 0.867, 6.086], [4.786, 2.278, 3.591], [4.011, 6.309, 4.844], [0.439, 4.542, 2.327], [9.102, 7.993, 2.906]], "O": [[9.09, 0.967, 7.894], [0.354, 2.849, 1.191], [2.304, 5.431, 2.173], [6.542, 7.318, 9.16], [9.252, 3.473, 6.694], [5.521, 5.119, 4.638], [5.483, 9.669, 10.472], [6.788, 9.759, 4.78], [9.45, 6.165, 6.175], [7.658, 4.4, 9.699], [4.125, 1.553, 8.343], [3.466, 7.552, 1.671], [1.524, 0.601, 7.661], [4.781, 4.756, 10.239], [10.249, 1.272, 5.227], [4.923, 2.073, 0.183], [10.486, 0.298, 0.445], [6.797, 7.781, 6.406], [2.13, 2.488, 10.142], [1.244, 9.025, 9.245], [9.562, 9.672, 3.807], [0.903, 0.807, 2.89], [4.452, 4.484, 7.762], [9.479, 6.834, 9.126], [5.703, 3.997, 2.373], [7.494, 1.773, 4.665], [0.234, 6.615, 3.1], [1.129, 7.965, 1.237], [6.162, 1.306, 2.315], [7.573, 1.735, 10.052], [7.66, 7.204, 3.999], [9.262, 9.006, 7.321], [2.098, 4.562, 8.966], [8.433, 4.656, 1.861], [4.2, 6.914, 6.649], [3.109, 3.208, 3.734], [7.575, 9.298, 2.061], [3.631, 7.404, 9.088], [10.344, 3.015, 9.007], [8.989, 1.673, 2.411], [8.749, 7.389, 1.055], [7.264, 5.148, 7.102], [2.472, 5.09, 5.569], [5.107, 7.87, 4.243], [2.925, 10.34, 0.368], [3.929, 0.319, 3.161], [0.535, 3.964, 4.26], [3.98, 9.775, 6.419], [1.399, 7.176, 6.897], [1.976, 2.628, 6.129], [1.471, 9.811, 5.085], [6.638, 2.431, 7.543], [4.825, 1.904, 5.566], [2.428, 7.424, 3.971], [6.727, 10.205, 7.766], [8.19, 4.458, 4.595], [6.208, 6.596, 1.595], [0.364, 5.03, 0.304], [8.256, 9.47, 9.695]], "Si": [[0.884, 3.604, 10.113], [6.591, 8.141, 4.851], [0.304, 0.137, 4.257], [8.337, 10.059, 8.168], [1.864, 7.013, 2.432], [8.541, 4.844, 6.141], [2.063, 3.629, 4.82], [10.432, 1.341, 1.67]], "Sn": [[6.99, 5.411, 3.205], [7.702, 0.327, 3.303], [2.849, 5.982, 7.725], [2.736, 8.416, 0.008], [4.601, 0.404, 1.301], [3.245, 1.136, 6.642], [3.796, 3.27, 9.36], [6.885, 8.277, 0.471], [8.354, 2.786, 8.539], [8.971, 5.627, 0.098]]}}, "structure_relaxed_by_dft": {"cubic_cell_side_angstrom": 10.484, "positions_angstrom": {"In": [[0.89, 9.141, 7.131], [5.688, 3.799, 6.203], [10.033, 8.615, 10.329], [4.325, 5.485, 1.585], [0.727, 6.281, 5.112], [3.491, 9.221, 4.368], [7.036, 2.888, 1.104], [5.223, 8.354, 7.719]], "Mg": [[1.535, 0.619, 9.67], [5.918, 1.038, 9.109], [8.327, 7.192, 7.549], [6.057, 5.38, 8.864], [0.203, 1.997, 6.983], [9.181, 2.743, 4.476], [6.539, 0.875, 6.082], [4.811, 2.279, 3.588], [3.994, 6.299, 4.844], [0.384, 4.563, 2.317], [9.093, 7.975, 2.896]], "O": [[9.071, 0.967, 7.866], [0.321, 2.869, 1.167], [2.279, 5.412, 2.192], [6.537, 7.287, 9.152], [9.235, 3.468, 6.669], [5.503, 5.11, 4.611], [5.433, 9.606, 10.466], [6.774, 9.748, 4.789], [9.441, 6.167, 6.178], [7.649, 4.381, 9.699], [4.105, 1.527, 8.344], [3.456, 7.518, 1.675], [1.519, 0.612, 7.643], [4.721, 4.788, 10.226], [10.222, 1.276, 5.213], [4.951, 2.078, 0.18], [10.458, 0.312, 0.414], [6.785, 7.766, 6.41], [2.132, 2.492, 10.154], [1.257, 9.019, 9.228], [9.53, 9.661, 3.794], [0.87, 0.819, 2.864], [4.446, 4.441, 7.76], [9.486, 6.827, 9.093], [5.752, 3.959, 2.358], [7.47, 1.793, 4.643], [0.217, 6.611, 3.097], [1.124, 7.97, 1.245], [6.151, 1.279, 2.313], [7.582, 1.707, 10.031], [7.646, 7.2, 3.991], [9.244, 8.988, 7.296], [2.079, 4.54, 8.935], [8.474, 4.655, 1.871], [4.227, 6.864, 6.656], [3.139, 3.221, 3.7], [7.553, 9.271, 2.056], [3.618, 7.406, 9.069], [10.333, 3.027, 8.971], [8.93, 1.677, 2.357], [8.729, 7.368, 1.047], [7.254, 5.145, 7.108], [2.467, 5.078, 5.554], [5.089, 7.858, 4.246], [2.908, 10.338, 0.379], [3.913, 0.324, 3.154], [0.532, 3.947, 4.237], [3.945, 9.74, 6.422], [1.421, 7.171, 6.886], [1.981, 2.613, 6.085], [1.458, 9.789, 5.058], [6.628, 2.431, 7.536], [4.824, 1.895, 5.564], [2.41, 7.416, 3.975], [6.705, 10.19, 7.757], [8.17, 4.466, 4.592], [6.182, 6.571, 1.607], [0.389, 5.052, 0.294], [8.234, 9.434, 9.674]], "Si": [[0.895, 3.622, 10.078], [6.578, 8.126, 4.855], [0.294, 0.141, 4.241], [8.32, 10.039, 8.151], [1.852, 7.004, 2.431], [8.528, 4.848, 6.138], [2.072, 3.626, 4.784], [10.395, 1.358, 1.637]], "Sn": [[6.991, 5.406, 3.19], [7.682, 0.315, 3.304], [2.851, 5.965, 7.723], [2.745, 8.413, 0.021], [4.588, 0.415, 1.289], [3.246, 1.135, 6.631], [3.802, 3.254, 9.365], [6.859, 8.241, 0.479], [8.347, 2.783, 8.527], [8.975, 5.619, 0.077]]}}, "run_times": ["melt and quench on the learned potential PET-MAD-S 1.6 (with VASP's single points, to correct its pressure), 6 runs (96 to 103 atoms): 1,686 to 4,146 s each on 16 vCPUs (AMD EPYC, Intel Xeon).", "r²SCAN+rVV10 relaxation in VASP, 6 runs (96 to 103 atoms): 402 to 1,600 s each on 16 vCPUs (AMD EPYC, Intel Xeon).", "r²SCAN response to a field in VASP, 4 runs (96 to 103 atoms): 1,340 to 2,166 s each on 16 vCPUs (AMD EPYC, Intel Xeon).", "r²SCAN+rVV10 force constants in VASP, 4 runs (96 to 103 atoms): 607 to 892 s each on 16 vCPUs (AMD EPYC, Intel Xeon).", "r²SCAN+rVV10 elastic constants in VASP, 6 runs (96 to 103 atoms): 1,086 to 2,248 s each on 16 vCPUs (AMD EPYC).", "HSE06 levels in VASP, 4 runs (96 to 103 atoms): 182 to 361 s each on 16 vCPUs (AMD EPYC).", "r²SCAN optical spectrum in VASP, 4 runs (96 to 103 atoms): 1,132 to 2,009 s each on 16 vCPUs (AMD EPYC)."]}